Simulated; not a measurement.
{"step": "Al(N(CH3)2)3* + RhCl(PF3)2* → Al(N(CH3)2)3Cl* + Rh(PF3)2*", "face": "RhAl(110)", "about": "Part of a network of reactions for the thermal atomic layer deposition of RhAl on itself. The slab was cut from the crystal at rev-vdW-DF2's lattice (a = 2.990 Å), and is 6.4 Å thick, with its lowest 50% of atoms held and Al and Rh outermost. In rev-vdW-DF2 it had the lowest surface energy of 8 endings of 5 low-index faces that aren't polar, each in its smallest cell, at chemical potentials midway between those of the film's equilibria with its two neighbouring solids. In rev-vdW-DF2's tests of this slab with Cl, CO and an adatom, a finer k-mesh than the energies' moved an energy of adsorption by up to 0.04 eV (2.3%), a wider cell (where the site was the same) by 0.009 eV (0.5%), and more held layers by 0.06 eV (3.7%), where the percentages are of those energies' mean size.", "method": "Plane-wave PAW DFT in our DFT code. rev-vdW-DF2 made the structures and vibrations, from starts that learned potentials proposed, and r²SCAN+rVV10, optB88-vdW and RPBE are single points on those structures. optB88-vdW is close kin to rev-vdW-DF2, so their agreement shows little, and RPBE has no dispersion, so it binds large fragments too weakly. A star marks what is adsorbed. Each fragment is alone in its cell on a clean face, where a film that grows is crowded and rough. Energies are electronic, with no zero-point energy unless they say so. The slab is Al56Rh56, with its lowest 56 atoms held, in a cell of 1.77 nm² by 25 Å, with a dipole correction. Its k-mesh is 2×2 shifted for structures and 2×2 shifted for energies, which are extrapolated from a Gaussian smearing of 0.2 eV. Each energy had a search for lower electronic states. rev-vdW-DF2's also tested for a magnet, and the other methods have spin only where it found one. Wavenumbers are with the slab held still, so by the reduced mass the stretch of a bond to one of its atoms is too low, by up to about half where that atom is much the lighter. Reactants and products are each at their lowest found, and apart, from runs that aren't among those timed here. For a metal complex that any cycle doses, a whole silane, H2, O2, O3 and N2O, that is only among the forms in which it lands from the gas. Atoms count as bonded within 1.22 times the sum of their covalent radii plus 0.1 Å, and hollows of different stacking aren't told apart.", "search": "The learned potential PET-MAD began 54 scans and 120 guesses with the bonds half made, and refined the lowest, which it also tried at 72 other places. Another learned potential climbed from 32 copies of the lowest tops. DFT tried 3 of the lowest paths, and a lower one may exist. Moves between sites and conformers are taken to be faster than the step. One calculator jumped between all these structures, which is the likely cause of any warning on its trajectory's energy. This is a second and harder search, whose top is given in place of the first one's.", "known_errors": ["Against 15 barriers of small molecules on Ru, Rh, Ir and NiAl, derived from measurements (three are those of functionals that match molecular beams, one of them RPBE), the mean absolute error was 0.41 eV (46% of the mean size) in rev-vdW-DF2, 0.50 (55%) in r²SCAN+rVV10, 0.35 (39%) in optB88-vdW and 0.16 (18%) in RPBE. On average rev-vdW-DF2 put the 7 from the gas 0.56 eV (77%) too low, the 5 splittings on the surface 0.29 eV (31%) too low and the 3 recombinations 0.28 eV (22%) too high. In rev-vdW-DF2, 29 differences between them of over 0.2 eV (0.87 on average) were 58% off, and 86% had the right sign. So rev-vdW-DF2 missed our pass mark (0.2 eV and 25%, with differences under 50% off and 85% right in sign). RPBE met it. Trends between faces are barely tested. No measured case had a halogen, a precursor or a large ligand, or was on Mo or a silicide.", "In all 26 whole reactions that were checked against tabulated enthalpies (of metal halides, carbonyls and RuO₄), all four methods put the way from the gaseous precursor to the film too far uphill, by a mean 1.6 to 1.9 eV a molecule (47% to 57% of the mean size). Their spread doesn't show this error, and how it's shared among the steps is unknown.", "A random 162 steps were searched again on PET-MAD alone, about three times as hard and from another seed. In rev-vdW-DF2 its top was over 0.1 eV lower (about 14% of a typical barrier) in 24, and that much higher in 11. Only 10 of the lower ones were converged saddles that lead to the products, and those were at most 0.5 eV lower.", "As a test of the program alone, VASP made r²SCAN+rVV10 single points on the same structures for 1099 steps of smaller fragments without spin. Its barriers differed from our DFT code's by a mean 0.004 eV (0.6% of their mean size), and by at most 0.03."], "outcome": "The top is a saddle that was converged on DFT's forces, with a negative curvature along its mode. DFT relaxations from its two sides gave the structures before and after it. Those could stop at 0.05 eV/Å, so either may be a shelf and no true minimum.", "top_above_the_reactants_eV": {"rev-vdW-DF2": 0.41, "r²SCAN+rVV10": 0.39, "optB88-vdW": 0.45, "RPBE": 0.75, "range": "0.36 eV, 72% of their mean size (0.06 eV without RPBE)"}, "reaction_energy_eV": {"rev-vdW-DF2": -0.65, "r²SCAN+rVV10": -0.79, "optB88-vdW": -0.65, "RPBE": -0.21, "range": "0.58 eV, 101% of their mean size (0.14 eV without RPBE)", "signs": "agree"}, "rates": {"about": "By transition-state theory, at kT/h over the highest in free energy of the top and the two sides, with no tunnelling, diffusion or count of equivalent paths. Where two fragments meet, a constant is per site, and is to be multiplied by both coverages. The adsorbate's atoms vibrate harmonically on a rigid slab, with imaginary modes and those under 50 cm⁻¹ raised to that, which understates the entropy of what is loosely bound.", "°C": [200, 300, 400], "forward": {"rev-vdW-DF2_zero_point_change_to_the_top_eV": 0.03, "rev-vdW-DF2_prefactor_over_the_top_at_300_°C_per_s": "1.1e+12", "log10_rate_constant_per_s": {"rev-vdW-DF2": [7.3, 8.1, 8.7], "r²SCAN+rVV10": [7.6, 8.4, 8.9], "optB88-vdW": [6.9, 7.8, 8.4], "RPBE": [3.8, 5.2, 6.2], "range": [3.8, 3.2, 2.7], "range_without_RPBE": [0.7, 0.6, 0.5]}}, "backward": {"rev-vdW-DF2_zero_point_change_to_the_top_eV": -0.06, "rev-vdW-DF2_prefactor_over_the_top_at_300_°C_per_s": "3.5e+13", "log10_rate_constant_per_s": {"rev-vdW-DF2": [2.8, 4.8, 6.1], "r²SCAN+rVV10": [1.6, 3.7, 5.2], "optB88-vdW": [2.4, 4.4, 5.8], "RPBE": [3.9, 5.6, 6.8], "range": [2.3, 1.9, 1.6], "range_without_RPBE": [1.2, 1.1, 0.9]}}}, "in_rev-vdW-DF2": {"apart": {"Al(N(CH3)2)3*": "Al to 2 Al and 1 Rh; N to 1 Al (×2)", "RhCl(PF3)2*": "Rh to 2 Al and 2 Rh; Cl to 1 Rh", "Al(N(CH3)2)3Cl*": "Al to 2 Al and 1 Rh; N to 1 Al (×2); N to 1 Rh", "Rh(PF3)2*": "Rh to 2 Al and 2 Rh"}, "along_the_path": {"before": {"eV_against_the_top_on_the_structures_mesh": -0.13, "parting_Rh29–Cl30_Å": 2.64, "forming_Al1–Cl30_Å": 3.69, "bonded": "Al to 2 Al and 1 Rh; N to 1 Al; N to 1 Rh; Rh to 2 Al and 2 Rh; Cl to 1 Al and 1 Rh"}, "top": {"eV_against_the_top_on_the_structures_mesh": 0.0, "parting_Rh29–Cl30_Å": 3.28, "forming_Al1–Cl30_Å": 2.93, "bonded": "Al to 2 Al and 1 Rh; N to 1 Al; N to 1 Rh; Rh to 2 Al and 2 Rh; Cl to 2 Al and 1 Rh"}, "after": {"eV_against_the_top_on_the_structures_mesh": -0.69, "parting_Rh29–Cl30_Å": 4.35, "forming_Al1–Cl30_Å": 2.23, "bonded": "N to 1 Al; N to 1 Rh; Rh to 2 Al and 2 Rh; Cl to 1 Al"}}, "at_the_top": {"bonds_to_the_slab_Å": {"Al1–Rh(s)": [2.78], "Al1–Al(s)": [2.96, 3.09], "N15–Al(s)": [2.02], "N24–Rh(s)": [2.45], "Rh29–Al(s)": [2.39, 2.46], "Rh29–Rh(s)": [2.85, 2.86], "Cl30–Rh(s)": [2.48], "Cl30–Al(s)": [2.68, 2.74]}, "own_bonds_Å": {"Al1–N6": 1.82, "C2–N6": 1.45, "N6–C7": 1.45, "Al1–N15": 1.95, "C11–N15": 1.48, "N15–C16": 1.49, "Al1–N24": 1.88, "C20–N24": 1.47, "N24–C25": 1.47, "Rh29–P32": 2.2, "F31–P32": 1.59, "P32–F33": 1.59, "P32–F34": 1.59, "Rh29–P36": 2.19, "F35–P36": 1.59, "P36–F37": 1.59, "P36–F38": 1.59}, "bader_charge_e": -1.62, "bader_charges_e": {"Al1": 2.28, "C2": 0.35, "N6": -1.37, "C7": 0.35, "C11": 0.28, "N15": -1.5, "C16": 0.27, "C20": 0.29, "N24": -1.28, "C25": 0.28, "Rh29": -0.83, "Cl30": -0.66, "F31": -0.81, "P32": 2.35, "F33": -0.79, "F34": -0.81, "F35": -0.79, "P36": 2.35, "F37": -0.82, "F38": -0.81}, "work_function_eV": {"clean": 5.02, "with_it": 4.67}, "d_band_centre_of_the_bonded_atoms_when_clean_eV": -1.62, "largest_move_of_a_slab_atom_Å": 0.29, "wavenumbers_cm-1": "40i 26 33 34 36 40 52 62 67 68 76 77 90 111 114 121 123 132 150 161 163 172 172 195 195 200 204 210 219 222 236 253 259 265 267 276 293 318 324 324 338 340 355 355 356 385 394 422 471 479 489 526 573 623 764 768 780 788 789 808 875 916 964 1006 1009 1051 1065 1069 1075 1079 1099 1115 1117 1131 1145 1193 1207 1244 1367 1378 1393 1394 1399 1403 1410 1416 1420 1422 1424 1430 1439 1441 1449 1452 1462 1467 2834 2839 2848 2854 2858 2885 2894 2896 2899 2924 2925 2951 2973 2984 2987 2995 3030 3044", "structure_Å": "Al1 0.00 0.00 2.56; C2 -0.23 -2.34 4.26; H3 -1.24 -2.74 4.43; H4 0.17 -2.84 3.36; H5 0.40 -2.65 5.13; N6 -0.23 -0.89 4.12; C7 -0.88 -0.27 5.26; H8 -1.95 -0.53 5.35; H9 -0.79 0.83 5.22; H10 -0.39 -0.59 6.21; C11 2.63 1.15 3.00; H12 2.35 1.16 4.07; H13 3.72 1.00 2.94; H14 2.40 2.12 2.55; N15 1.93 0.05 2.29; C16 2.52 -1.22 2.79; H17 2.37 -1.31 3.88; H18 2.06 -2.09 2.30; H19 3.60 -1.24 2.56; C20 -0.29 2.89 2.85; H21 -0.25 2.94 3.95; H22 0.72 3.00 2.44; H23 -0.88 3.76 2.51; N24 -0.92 1.63 2.41; C25 -2.31 1.68 2.90; H26 -2.85 2.53 2.43; H27 -2.33 1.85 3.99; H28 -2.85 0.75 2.68; Rh29 -4.37 -4.21 1.77; Cl30 -2.38 -1.61 1.99; F31 -7.18 -3.05 3.08; P32 -5.60 -2.91 3.06; F33 -5.39 -3.07 4.62; F34 -5.53 -1.32 3.07; F35 -3.57 -5.48 4.63; P36 -3.39 -5.68 3.06; F37 -3.77 -7.23 3.06; F38 -1.80 -5.84 3.12; Al(s) 1.88 0.17 0.28; Al(s) -0.62 -1.59 -0.02; Rh(s) -0.63 1.02 0.05; Al(s) -3.03 -3.29 -0.08; Al(s) -5.63 -5.11 -0.05; Rh(s) -3.09 -5.91 -0.13; Rh(s) -5.55 -2.45 -0.14; Rh(s) -3.16 -0.61 -0.14"}}, "notes": ["Whatever has over nine atoms other than H is in a wider cell than the rest. Each energy is taken against its own cell's clean slab."], "run_times": ["a search for a fragment's poses with the learned potential PET-MAD (140 atoms): 8,340 s on 16 vCPUs (Intel Xeon 6975P-C).", "a search for a step's saddles with the learned potential PET-MAD (150 atoms): 6,071 s on 16 vCPUs (Intel Xeon Platinum 8259CL).", "rev-vdW-DF2 search for a saddle and its ends in our DFT code, with the learned potential PET-MAD choosing the steps, 2 runs (150 atoms): 1,977 to 4,487 s each on 16 vCPUs (AMD EPYC 9755, Intel Xeon 6975P-C).", "rev-vdW-DF2 relaxation of a slab in our DFT code (112 atoms): 67 s on 16 vCPUs (AMD EPYC).", "rev-vdW-DF2 single point on a slab in our DFT code, with a search for lower electronic states, 3 runs (112 to 150 atoms): 44 to 655 s each on 16 vCPUs (AMD EPYC, AMD EPYC 9755).", "r²SCAN+rVV10 single point on a slab in our DFT code, with a search for lower electronic states, 2 runs (112 to 150 atoms): 207 to 432 s each on 16 vCPUs (AMD EPYC, AMD EPYC 9755).", "optB88-vdW single point on a slab in our DFT code, with a search for lower electronic states, 2 runs (112 to 150 atoms): 58 to 132 s each on 16 vCPUs (AMD EPYC, AMD EPYC 9755).", "RPBE single point on a slab in our DFT code, with a search for lower electronic states, 2 runs (112 to 150 atoms): 45 to 90 s each on 16 vCPUs (AMD EPYC, AMD EPYC 9755).", "searches for saddles and their ends with a learned potential, and not DFT (150 atoms): 32 s on one shared H100.", "rev-vdW-DF2 force constants of an adsorbate by finite differences in our DFT code, 7 runs (150 atoms): 1,491 to 2,530 s each on 16 vCPUs (AMD EPYC 9755, Intel Xeon 6975P-C)."]}